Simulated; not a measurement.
{"formula": "Bi3SnS6", "space_group": "P2_1/m", "property": "Bader charges", "method": {"name": "r²SCAN+rVV10, with Bader's analysis of the density", "program": "our DFT code", "known_error": "In our tests on over 100 crystals, our DFT code's and VASP's mean charges of an element differed by 0.01 e in the median, and by about 0.3 e at most, in perchlorates, where our DFT code's match a calculation with all the electrons."}, "notes": ["Sites are numbered by element in the order of the structure's list, and are given only where an element's atoms differ by 0.05 e or more.", "A Bader charge is not an oxidation state: in a salt it's usually smaller, and in an alloy it also counts how the atoms share the space.", "Our own script averages the atoms' charges, and gives any maximum of the density on a bond between two like atoms of a non-metal or metalloid to those atoms.", "Electrons between the atoms, as in an electride, count as an atom's unless the density has a maximum there.", "The values leave out spin–orbit coupling."], "caution": "The crystal's structure or ground state is in some doubt; see the notes after the results.", "structure": {"cell": {"a": 11.689, "b": 3.894, "c": 11.864, "beta": 107.56}, "sites": [["Bi", "2e", 0.0333, 0.25, 0.3304], ["Bi", "2e", 0.4266, 0.25, 0.8418], ["Bi", "2e", 0.6592, 0.25, 0.5696], ["Sn", "2e", 0.8065, 0.25, 0.0245], ["S", "2e", 0.0433, 0.25, 0.89], ["S", "2e", 0.2286, 0.25, 0.2648], ["S", "2e", 0.3822, 0.25, 0.0594], ["S", "2e", 0.4339, 0.25, 0.6072], ["S", "2e", 0.7432, 0.25, 0.2143], ["S", "2e", 0.877, 0.25, 0.5135]], "relaxed_in": "r²SCAN+rVV10", "starting_structure": "a calculated one from the Alexandria database"}, "values": {"mean_charges_e": {"Bi": 1.35, "Sn": 1.29, "S": -0.89}, "charges_of_unlike_sites_e": {"Bi1": 1.31, "Bi2": 1.35, "Bi3": 1.38, "S1": -0.87, "S2": -0.86, "S3": -0.93, "S4": -0.94, "S5": -0.88, "S6": -0.85}, "mean_basin_volumes_Å3": {"Bi": 22.3, "Sn": 20.9, "S": 28.3}}, "ground_state": {"method": "r²SCAN+rVV10", "program": "our DFT code", "energy_above_hull_meV_per_atom": 103, "magnetic_order": "none"}, "notes_on_the_results": {"notes": ["The remaining notes are on the crystal's structure and ground state.", "In the search of magnetic orders, one start lost its moments as it relaxed, and ended about 19 meV per atom below the ground state that is given, in another structure. So the crystal has a lower form."]}, "run_times": {"this_property": ["Our DFT code, r²SCAN+rVV10 single point with Bader charges (20 atoms, 192 k-points): 32 s on 16 vCPUs (AMD EPYC)."]}}